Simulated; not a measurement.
{"film": "amorphous Ga₂O₃", "defect": "an oxygen vacancy", "method": "Plane-wave PAW DFT in VASP 6.6.1, with the potentials In_d, Ga_d_GW, Zn, O and H, at 450 eV, in a periodic amorphous cell of about 72 metal atoms, made self-consistent at the one k-point (¼, ¼, ¼). Each run begins with a rough one in PBEsol, which in a charged cell gives a BRMIX warning, as it starts from neutral atoms. Every run is a single point at a structure that r²SCAN relaxed in our DFT code, in a cell that a learned potential had quenched. A defect's structure is a minimum from a search about one site. It needn't be the lowest there, nor its charge the stable one. The cell has one defect for about 100 O, and a uniform background cancels any charge. Its O are matched to the perfect film's by the least movement, which also names any vacant site, and a distance from the defect is from the nearest of that site and its H. The O K edge is the absorption of X-rays by one O's 1s electron, in the dipole approximation, as the mean of three polarisations. The cell is made self-consistent, without spin, with a whole 1s electron or half of one taken from that O and from the cell, in the meta-GGA r²SCAN or LAK. With that density held, the empty levels are found at four special k-points. A line's energy is its level, plus the cost in total energy of the whole hole in the same functional, plus one constant for each method, which puts crystalline ZnO's highest peak at 537.6 eV, the median of seven published spectra, which span 1.1 eV. Lines are Gaussians, 1 eV wide at half height, and there are no vibrations or excitations of a second electron. Everything is for 528 to 548 eV. The edge is where the cross-section first reaches 0.25 Mb, the mean energy is weighted by it, and a peak is a maximum that stands out by 3% of the highest. An initial-state shift is the depth of r²SCAN's 1s level with no hole, less the mean in the perfect cell. For that, the levels of the half of the atoms that lie furthest from the defect are aligned with the perfect cell's. The O is the hydroxyl's, or at a vacancy the one within 4 Å whose level the vacancy changes most, up or down. It's compared with the O at the same site of the perfect film. A film's spectrum would be the mean over all its O. The initial-state shifts aren't corrected for the charged defect's periodic images or background. In, Ga and Zn count as bonded to O within 2.65, 2.35 and 2.5 Å, and to H within 2.45, 2.2 and 2.25, and H to O within 1.3.", "film's_making": "The film is modelled by 8 cubic, periodic and stoichiometric cells of 180 atoms, with no surface and no hydrogen of their own. A learned potential cooled each from a melt, at 10 K/ps from 1,900 to 700 K, at no pressure. r²SCAN relaxed the cells to zero pressure, though a cube keeps a shear stress of about 1 GPa, and aged them: it put a vacancy (neutral, and +2) or a proton at each O, or a hydride beside each metal atom, relaxed, undid that and relaxed again, and kept any form that was over 0.04 eV lower with no O–O or metal–metal bond. A wider search can still find lower ones. A sputtered or ALD film isn't made so, and its structure may differ.", "known_errors": "At three sites in r²SCAN with a whole hole, a 3×3×3 mesh in place of the four k-points changed the cross-section by 1% on average, and moved the edge and peaks by at most 0.1 eV, though a faint peak can come or go. No larger cell was tried, and no second code has repeated a spectrum.", "lab_check": "Six measured peaks of crystalline β-Ga₂O₃, In₂O₃ and Mg(OH)₂ were compared with our nearest ones. On the scale that we had fixed beforehand, from the highest peaks of ZnO and MgO, r²SCAN's with a whole hole were 1.0 eV off on average, or 30% of the peaks' spacing, which misses our bar of 15%. That matched different peaks of MgO, so after seeing the spectra we set the scale here on ZnO alone. On it the miss is 0.5 eV (15%) with a whole hole in either functional, which is no fresh test. Half a hole does as well on the oxides, but gives no separate first peak in the hydroxide. The heights weren't checked, and we found no measured spectrum of a film like these or of a defect.", "series": "O K edges: oxygen vacancies in amorphous Ga₂O₃", "cell": {"name": "cell 3, site 144", "atoms_with_no_defect": "Ga72 O108", "side_Å": 12.74, "film's_density_g/cm³": 5.26}, "charge": "+2", "metals_about_the_vacant_site_in_the_perfect_film": "Ga3", "atoms_within_4_Å_of_the_defect_or_described_below,_by_their_numbers_in_this_cell,_xyz_in_Å": "the vacant site: 0.00 0.00 0.00; Ga 58: -0.83 0.73 1.76; O 153: 0.04 -0.85 2.02; Ga 41: 1.66 -1.33 1.10; O 113: -0.51 2.28 0.78; O 127: 2.21 -1.26 -0.68; O 159: -2.71 -0.43 -0.40; Ga 25: -2.34 0.60 -1.78; O 126: -0.85 0.95 -2.83; O 150: 2.47 0.17 1.90; O 123: 2.29 1.07 -1.88; Ga 18: 0.93 0.49 -2.99; O 89: -1.43 -2.90 -0.77; O 97: -2.62 0.48 2.08; O 103: 0.76 -3.08 1.24; O 87: 0.14 1.54 3.14; O 88: 0.88 -1.36 -3.13; O 155: 2.35 2.51 0.82; Ga 20: -0.97 3.31 -0.79; O 72: -2.79 2.20 -0.85; Ga 67: 2.36 2.68 -0.96; Ga 29: 1.99 -2.46 -2.10; O 149: 0.75 3.36 -1.64; Ga 62: -3.14 -2.21 -0.24; Ga 10: -3.54 1.39 0.75; Ga 11: -0.37 -2.36 3.08; Ga 56: 3.73 -0.13 -1.21; Ga 60: 1.05 3.23 2.07", "about_this_form": ["This form is a minimum in r²SCAN, but not in HSE06. Relaxing it in HSE06 in our DFT code led to another structure, with a move of 0.6 Å. All values here, HSE06's included, are at r²SCAN's structure.", "A wider search in r²SCAN has since found a lower form at this site and charge.", "The film doesn't go back once this defect is undone, so its changes include a lasting rearrangement."], "O": "atom 159", "is": "the most changed O within 4 Å", "neighbours_(and_how_many_O_each_metal_has)": "Ga at 1.76 Å (4 O), Ga at 1.84 Å (4 O), Ga at 2.31 Å (5 O)", "from_the_defect_Å": 2.77, "in_the_perfect_film": "Ga at 1.76 Å (4 O), Ga at 1.80 Å (4 O)", "moved_from_there_Å": 0.58, "initial-state_shift_in_r²SCAN_eV": 0.09, "of_which_the_change_from_the_perfect_film_eV": 0.61, "absorption_in_the_perfect_film": {"cross-section_in_Mb_at_every_0.5_eV_from_528_eV": {"r²SCAN, whole hole": "0.00 0.00 0.00 0.00 0.00 0.00 0.02 0.08 0.18 0.39 0.68 0.89 0.93 0.95 0.92 0.83 0.74 0.62 0.53 0.55 0.64 0.67 0.74 0.81 0.76 0.65 0.58 0.50 0.39 0.32 0.33 0.36 0.40 0.42 0.40 0.36 0.35 0.38 0.41 0.42 0.38", "r²SCAN, half a hole": "0.00 0.00 0.00 0.00 0.00 0.01 0.03 0.08 0.17 0.32 0.51 0.68 0.82 0.95 1.00 0.98 0.87 0.73 0.65 0.67 0.69 0.74 0.86 0.96 0.94 0.89 0.83 0.65 0.51 0.45 0.45 0.45 0.47 0.46 0.42 0.42 0.44 0.47 0.48 0.44 0.41", "LAK, whole hole": "0.00 0.00 0.00 0.00 0.00 0.00 0.04 0.11 0.21 0.43 0.71 0.88 0.91 0.94 0.88 0.77 0.71 0.60 0.53 0.55 0.62 0.63 0.71 0.77 0.71 0.61 0.56 0.50 0.39 0.33 0.33 0.37 0.40 0.40 0.36 0.33 0.34 0.37 0.40 0.41 0.37"}, "peaks_in_eV_(and_Mb)": {"r²SCAN, whole hole": "534.6 (0.96), 539.5 (0.81), 544.5 (0.42), 547.3 (0.42)", "r²SCAN, half a hole": "535.1 (1.00), 539.6 (0.96), 546.8 (0.48)", "LAK, whole hole": "534.5 (0.94), 539.5 (0.77), 544.2 (0.40), 547.3 (0.41)"}, "edge_eV": {"r²SCAN, whole hole": 532.2, "r²SCAN, half a hole": 532.28, "LAK, whole hole": 532.12}, "mean_energy_eV": {"r²SCAN, whole hole": 538.84, "r²SCAN, half a hole": 539.23, "LAK, whole hole": 538.78}}, "absorption_with_the_defect": {"cross-section_in_Mb_at_every_0.5_eV_from_528_eV": {"r²SCAN, whole hole": "0.00 0.00 0.00 0.00 0.00 0.00 0.03 0.13 0.23 0.36 0.74 1.05 1.09 1.06 1.00 0.84 0.63 0.52 0.49 0.51 0.58 0.58 0.60 0.64 0.64 0.55 0.48 0.43 0.38 0.38 0.43 0.44 0.45 0.45 0.43 0.45 0.49 0.50 0.50 0.50 0.49", "r²SCAN, half a hole": "0.00 0.00 0.00 0.00 0.00 0.00 0.03 0.09 0.17 0.34 0.58 0.82 1.00 1.12 1.18 1.06 0.87 0.70 0.59 0.63 0.68 0.66 0.70 0.78 0.77 0.69 0.64 0.53 0.47 0.49 0.50 0.50 0.52 0.50 0.49 0.52 0.54 0.55 0.56 0.57 0.54", "LAK, whole hole": "0.00 0.00 0.00 0.00 0.00 0.01 0.06 0.19 0.24 0.41 0.84 1.04 1.01 0.99 0.95 0.77 0.57 0.49 0.48 0.53 0.58 0.56 0.56 0.60 0.60 0.52 0.45 0.41 0.38 0.39 0.43 0.45 0.45 0.44 0.43 0.45 0.47 0.48 0.48 0.49 0.48"}, "peaks_in_eV_(and_Mb)": {"r²SCAN, whole hole": "533.8 (1.09), 539.7 (0.65)", "r²SCAN, half a hole": "534.9 (1.19), 539.7 (0.79)", "LAK, whole hole": "533.5 (1.04), 538.0 (0.58), 539.7 (0.61)"}, "edge_eV": {"r²SCAN, whole hole": 532.16, "r²SCAN, half a hole": 532.28, "LAK, whole hole": 532.08}, "mean_energy_eV": {"r²SCAN, whole hole": 538.98, "r²SCAN, half a hole": 539.26, "LAK, whole hole": 538.92}}, "change_from_the_perfect_film_eV": {"edge": {"r²SCAN, whole hole": -0.05, "r²SCAN, half a hole": 0.0, "LAK, whole hole": -0.04}, "mean energy": {"r²SCAN, whole hole": 0.14, "r²SCAN, half a hole": 0.03, "LAK, whole hole": 0.14}}, "run_times": ["r²SCAN ground state, with core levels and field gradients, in VASP, 2 runs (179 to 180 atoms): 405 to 475 s each on 16 vCPUs (AMD EPYC, Intel Xeon).", "r²SCAN single point with a core hole, and its absorption at that density, in VASP, 2 runs (179 to 180 atoms): 1,719 to 2,474 s each on 16 vCPUs (AMD EPYC, Intel Xeon).", "r²SCAN single point with half a core hole, and its absorption at that density, in VASP, 2 runs (179 to 180 atoms): 2,244 to 2,436 s each on 16 vCPUs (AMD EPYC).", "LAK single point with a core hole, and its absorption at that density, in VASP, 2 runs (179 to 180 atoms): 1,936 to 2,386 s each on 16 vCPUs (AMD EPYC, Intel Xeon).", "LAK ground state, with core levels and field gradients, in VASP, 2 runs (179 to 180 atoms): 544 to 823 s each on 16 vCPUs (Intel Xeon)."]}